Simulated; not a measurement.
{"formula": "TmPO4", "space_group": "I4_1/amd", "property": "the electronic and static permittivities, Born charges and optical vibrations at Γ", "method": {"name": "the dielectric response, starting from the crystal as relaxed in PBE0", "program": "our DFT code", "run_in": "PBE0", "as_run": ["Our DFT code calculated the response to a field and the vibrations at Γ by perturbation theory in PBE0, for the relaxed crystal."], "by_quantity": ["birefringence: PBE0, of the electrons alone, at long wavelengths; in size", "refractive index: PBE0, of the electrons alone, at long wavelengths"], "in_general": "Perturbation theory gives the electronic permittivity and, except in most magnets, the Born charges. Where it can't take the ground state's functional, another stands in. Harmonic vibrations give the ions' part. Against measurements, r²SCAN's electronic permittivity was typically 5% off (HSE06's 2%), at worst 31% high or 66% low, and the top frequency 3%. Across 120 crystals, r²SCAN's static permittivity was typically 4% off below 20, and 21% above. Our DFT code gives the electrons' response and force constants. A repeat uses VASP. Our own scripts take slopes where runs give only forces or Berry phases, impose symmetry and sum rules, find the modes, and apply Gonze and Lee's formulas.", "caveats": ["Our PAW files hold the 4f electrons of Tm in the core, as those of a trivalent ion, so its 4f moments and levels are left out unless a method treats that shell by name."]}, "notes": ["Our DFT code calculated the response to a field and the vibrations at Γ by perturbation theory in PBE0, for the relaxed crystal."], "structure": {"origin_choice": 2, "cell": {"a": 6.821, "c": 5.94}, "sites": [["Tm", "4a", 0, 0.75, 0.125], ["P", "4b", 0, 0.25, 0.375], ["O", "16h", 0, 0.0744, 0.2129]], "relaxed_in": "PBE0", "starting_structure": "a measured one from the Crystallography Open Database"}, "values": {"electronic_permittivity": 3.0, "static_permittivity": 8.5, "refractive_index": 1.733, "birefringence": 0.092, "lowest_optical_vibration_at_Γ_in_cm⁻¹": 129, "highest_vibration_at_Γ_without_the_longitudinal_shift_in_cm⁻¹": 1083, "highest_vibration_at_Γ_with_the_longitudinal_shift_in_cm⁻¹": 1211}, "notes_on_the_results": {"notes": ["Electronic permittivity ε∞, with the ions held: 2.90 in the plane of a and b and 3.22 along c, with a mean of 3.00. Well below the gap and above the vibrations, the mean gives a refractive index of 1.733, and the birefringence is 0.092, with the higher index for a field along c.", "Born charges in e, as means over directions: Tm +3.88, P +3.70 (principal values +3.39, +3.39 and +4.33), O −1.90 (principal values −2.85, −1.78 and −1.05).", "Static permittivity, with the ions free and the cell held: 8.13 in the plane of a and b and 9.26 along c, with a mean of 8.51. Of the 5.50 that the ions add to the mean, 2.71 comes from the vibration at 197 cm⁻¹ (kinetic energy 47% O, 35% Tm and 18% P), 1.64 from that at 263 cm⁻¹ (55% O, 35% Tm and 10% P) and 0.50 from that at 1008 cm⁻¹ (59% O and 41% P). The polar vibrations' mean frequency, weighted by what each adds and taken over inverse squares, is 239 cm⁻¹.", "Optical vibrations at Γ, without the longitudinal shift, run from 129 to 1083 cm⁻¹, and number 33. The lowest one's kinetic energy is 100% O, and the highest one's 60% O and 40% P. With the field that a long polar wave brings, the highest frequency in any direction is 1211 cm⁻¹, and that vibration's kinetic energy is 53% O and 47% P."]}, "run_times": {"this_calculation": ["Our DFT code, PBE0 DFPT Γ-point phonons with their ground state (12 atoms, 4×4×4 k-mesh): 12 min on 16 vCPUs (Intel Xeon).", "Our DFT code, PBE0 single point (12 atoms, 3×3×3 k-mesh): 7 s on 16 vCPUs (AMD EPYC).", "Our DFT code, PBE0 DFPT permittivity and Born charges with their ground state (12 atoms, 3×3×3 k-mesh): 2.0 min on 16 vCPUs (Intel Xeon).", "Together these used 3.7 vCPU-hours."]}}